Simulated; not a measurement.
{"formula": "SnBrCl", "space_group": "Pnma", "property": "electric field gradients and quadrupole couplings", "method": {"name": "r²SCAN+rVV10", "program": "dft", "known_error": "In our tests on 74 crystals, 83 quadrupole couplings of various elements lay typically 10% from the measured ones, and within 25% four times in five, though small ones can be far off."}, "notes": ["The gradients are for atoms at rest. Vzz is the tensor's principal value of largest size. A coupling is the size of eQVzz/h, for the isotope's tabulated quadrupole moment Q (Stone, IAEA, INDC(NDS)-0833, 2021).", "Spin–orbit coupling is left out, which can move the gradients at and beside Sn. In our tests it moved some heavy elements' by next to nothing, and Bi's in Bi₂Se₃ by over half.", "The remaining notes are on the crystal's structure and ground state.", "The gap of a halide in r²SCAN+rVV10 is typically 25 to 35% too narrow, by our tests."], "values": {"sites": {"Sn": {"Vzz_1e21_V_per_m2": -6.95, "asymmetry": 0.56}, "Br": {"Vzz_1e21_V_per_m2": -20.9, "asymmetry": 0.24, "isotope": "79Br", "quadrupole_coupling_size_MHz": 156, "highest_NQR_line_MHz": 78.8}, "Cl": {"Vzz_1e21_V_per_m2": 6.27, "asymmetry": 0.33, "Vzz_axis": "at 16° to its shortest bond (to Sn)", "isotope": "35Cl", "quadrupole_coupling_size_MHz": 12.4, "highest_NQR_line_MHz": 6.31}}}, "structure": {"cell": {"a": 8.3, "b": 4.18, "c": 9.817}, "sites": [["Sn", "4c", 0.1406, 0.25, 0.162], ["Br", "4c", -0.0038, 0.25, 0.6736], ["Cl", "4c", 0.3489, 0.25, 0.445]], "relaxed_in": "r²SCAN+rVV10", "starting_structure": "a calculated one from the Materials Cloud three-dimensional crystals database, as copied in the data set Massive Atomic Diversity"}, "ground_state": {"method": "r²SCAN+rVV10", "program": "dft", "energy_above_hull_meV_per_atom": 0, "magnetic_order": "none"}, "notes_on_the_results": {"notes": ["By Löwdin's projections, Cl's p orbital along the axis of Vzz holds 1.72 electrons, and the two across it 1.85 each on average. These counts move charge from anions to cations, so they compare only between sites with like neighbours, and to about 0.03 electron. In our tests an imbalance of under 0.2 electron followed the gradient poorly."]}, "run_times": {"this_property": ["r²SCAN+rVV10 single point with electric field gradients (12 atoms, 120 k-points): 17 s on 4 vCPUs (AMD EPYC).", "r²SCAN+rVV10 single point (12 atoms, 120 k-points): 23 s on 4 vCPUs (AMD EPYC).", "Together these used 2.7 vCPU-minutes."]}}